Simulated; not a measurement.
{"formula": "Cs2RbVCl6", "space_group": "Fm-3m", "property": "magnetic ground state among collinear orders", "method": {"name": "r²SCAN+U+rVV10 (U = 1 eV on V)", "program": "dft", "known_error": "On oxides and halides with a U in our tests, it told rightly whether a magnet has a net moment or is an antiferromagnet in 158 of 184, missed measured ordered moments by 0.3 μB on average, and gave an order to 10 of 11 that really have none. Its competing phases and elements may have used any of our builds. Put on one zero, their energies agreed within 0.13 meV per atom in nine of ten, but about one magnetic run in fifty ended in another state."}, "notes": ["The moments are spins alone, and a site's is that within a sphere whose radius is about 0.4 of its atom's shortest bond.", "In our tests on five chlorides and bromides, the gap in r²SCAN with a U was up to 1.5 eV too narrow."], "caution": "Some of these results are doubtful; see the notes after them.", "structure": {"cell": {"a": 10.834}, "sites": [["Cs", "8c", 0.25, 0.25, 0.25], ["Rb", "4a", 0, 0, 0], ["V", "4b", 0.5, 0.5, 0.5], ["Cl", "24e", 0.28, 0, 0]], "relaxed_in": "r²SCAN+U+rVV10 (U = 1 eV on V)", "starting_structure": "a calculated one from the Alexandria database"}, "values": {"magnetic_order": "ferromagnetic", "kind_of_order_is_decided_in_this_method": false, "net_moment_μB_per_formula_unit": 2.0, "magnetisation_T": 0.073, "site_moments_μB": {"V": 1.74}, "list_of_orders": [{"order": "spins opposed in half of the V–V pairs at 7.66 Å", "energy_meV_per_magnetic_atom": -0.2}, {"order": "spins opposed in 2/3 of the V–V pairs at 7.66 Å", "energy_meV_per_magnetic_atom": -0.1}, {"order": "parallel spins", "energy_meV_per_magnetic_atom": 0}, {"order": "no moments", "energy_meV_per_magnetic_atom": 1964}]}, "ground_state": {"method": "r²SCAN+U+rVV10", "program": "dft", "energy_above_hull_meV_per_atom": 15}, "notes_on_the_results": {"notes": ["By their coarse meshes of k-points, the list's energies can be several meV off.", "The magnetic order is undecided, since the lowest states are too close to rank with confidence. One of them has opposed spins and no net moment, and the values are for another. The spins lie 7.7 Å or more apart and hardly couple, so they would be paramagnetic at all but the lowest temperatures.", "No state is clearly lower than this one, of those found from four collinear starts. The list's distances and energies, per V, are from rougher runs with fewer k-points, on the structure relaxed from parallel spins. With the full k-points, and relaxed only where that promised a gain, the best other state lies 0.2 meV per V lower. That is so slight that parallel spins are shown by convention. The gap depends on the order: in r²SCAN+U+rVV10 and on the same k-points, another state, with opposed spins and no net moment, has a gap that is 0.07 eV wider.", "The electrons with a U may settle in several states, and this is the lowest that a search found in this cell. The orbitals with a U have less symmetry than the starting structure, and the atoms were free to follow. A run that starts from free atoms' orbitals, with high parallel spins, ends instead in a metal. That lies 50 meV per atom above the lowest state that a search of the orbitals finds, with both on a starting guess that a learned potential had relaxed and DFT hadn't."]}}